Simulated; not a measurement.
{"formula": "WCoPt2", "space_group": "I4/mmm", "property": "relaxed structure and formation energy", "method": {"name": "r²SCAN", "program": "our DFT code", "known_error": "On magnetic metals in our tests, it missed measured formation enthalpies by 0.08 eV per atom and volumes by 2% on average. Its competing phases and elements may have used any of our builds. Put on one zero, their energies agreed within 0.13 meV per atom in nine of ten, but about one magnetic run in fifty ended in another state."}, "notes": ["A learned potential took the relaxation's first steps, and DFT finished it. No distortion of lower symmetry was looked for, except any that an order of spins or orbitals brings, so the crystal may be unstable against one.", "The values with spin–orbit coupling rest on a further run, with no atom moved and the spins started along c. All the others leave it out. In our tests on six compounds, our DFT code and VASP differed by 0.01 eV per atom on average in the coupling's effect on the formation energy.", "The hull is built from a list of measured and predicted phases of these elements, in the same method. Most of those were relaxed by a learned potential and then loosely by DFT, which in a few left the potential's cell as it was.", "In our tests the cohesive energies of 22 transition metals missed by 0.4 eV per atom on average, and a compound carries its elements' errors in proportion.", "The states at the Fermi level are averaged over about 0.1 eV.", "The formation energy is relative to bcc W, ferromagnetic fcc Co (lower in r²SCAN than its usual form) and fcc Pt.", "Our list of phases has no other structure of this formula, so none was compared.", "r²SCAN puts the magnetic metals Cr, Fe and Co too low in energy beside many of their compounds, so one that has been made can seem unstable, most of all where that element is among its competing phases. In our tests, the formation energies of CoSb, Co₂P, Zr₂Co, HfCo₂, FeGe, FeSi and Cr₃Si lay about 0.1 to 0.2 eV per atom above measured ones, but those of Pt's alloys with Cr or Fe (CrPt₃, FePt, FePt₃ and Fe₃Pt) lay about as far below.", "r²SCAN can give a metal moments that are too large, or that the real one lacks, and can choose the wrong order."], "caution": "Some of these results are doubtful; see the notes after them.", "structure": {"cell": {"a": 3.802, "c": 7.876}, "sites": [["W", "2a", 0, 0, 0], ["Co", "2b", 0, 0, 0.5], ["Pt", "4d", 0, 0.5, 0.25]], "relaxed_in": "r²SCAN", "before_relaxation": {"source": "a calculated one from the Alexandria database", "space_group": "I4/mmm", "cell": {"a": 3.822, "c": 7.867}, "sites": [["W", "2a", 0, 0, 0], ["Co", "2b", 0, 0, 0.5], ["Pt", "4d", 0, 0.5, 0.25]]}}, "values": {"formation_energy_eV_per_atom": -0.156, "energy_above_hull_meV_per_atom": 105, "cohesive_energy_eV_per_atom": 6.17, "band_gap_eV": 0.0, "states_at_fermi_level_per_eV_per_atom": 0.8, "unenhanced_sommerfeld_coefficient_mJ_per_K2_per_mol_of_atoms": 1.88, "density_g_per_cm3": 18.46, "volume_Å3_per_atom": 14.23, "magnetic_order": "antiferromagnetic", "kind_of_order_is_decided_in_this_method": true, "net_moment_μB_per_formula_unit": 0.0, "formation_energy_with_spin_orbit_eV_per_atom": -0.144, "band_gap_with_spin_orbit_eV": 0.0, "states_at_fermi_level_with_spin_orbit_per_eV_per_atom": 0.78, "dimensions_of_bonding": 3, "is_polar": false, "nearest_neighbours_Å": {"Pt–Pt": 2.69, "W–Co": 2.69}, "neighbours": {"W": "4 Co at 2.69 Å and 8 Pt at 2.74 Å [cuboctahedron]", "Co": "4 W at 2.69 Å and 8 Pt at 2.74 Å [cuboctahedron]", "Pt": "4 Pt at 2.69 Å, 4 W at 2.74 Å and 4 Co at 2.74 Å [cuboctahedron]"}, "shortest_distances_of_other_pairs_Å": {"W–W": 3.8, "Co–Co": 3.8}, "lowest_mixture_of_other_formulas": [{"formula": "WPt2", "space_group": "Immm", "share_of_atoms": 0.75, "formation_energy_eV_per_atom": -0.348, "structure_is_from": "the Materials Project"}, {"formula": "Co", "share_of_atoms": 0.25}], "energy_above_that_mixture_meV_per_atom": 105}, "notes_on_the_results": {"notes": ["In its magnetic order, a distortion strains the crystal by up to 1.2% and shifts atoms by up to 0.01 Å, which is averaged out in the structure that is given."]}, "run_times": {"relaxation_and_ground_state": ["The learned potential PET-OMat, first guess at the structure, which DFT may not use (4 atoms): 11 s on 4 vCPUs (Intel Xeon).", "Our DFT code, r²SCAN single point, 6 runs: from 7 s (4 atoms, 864 k-points, light settings) to 22 s (8 atoms, 432 k-points, spin-polarised, light settings) on 4 vCPUs, summing to 79 s.", "Our DFT code, r²SCAN single point, 4 runs (8 atoms, spin-polarised): from 15 s (810 k-points) to 27 s (512 k-points, light settings) on 16 vCPUs, summing to 85 s.", "Our DFT code, r²SCAN relaxation (4 atoms, 800 k-points, spin-polarised, 5 steps): 24 s on 4 vCPUs (Intel Xeon).", "Our DFT code, r²SCAN relaxation, 3 runs (spin-polarised): from 15 s (4 atoms, 3,888 k-points, 5 steps) to 29 s (8 atoms, 375 k-points, 6 steps) on 16 vCPUs, summing to 63 s.", "Our DFT code, r²SCAN single point with band energies (8 atoms, 810 k-points, bands at 546 k-points, spin-polarised): 37 s on 16 vCPUs (AMD EPYC).", "Our DFT code, r²SCAN single point with density of states (8 atoms, 192 k-points, 1,536-point k-mesh for the density of states, spin-polarised): 31 s on 16 vCPUs (Intel Xeon).", "Our DFT code, r²SCAN+SOC single point with density of states (8 atoms, 192 k-points, 1,536-point k-mesh for the density of states): 2.2 min on 16 vCPUs (Intel Xeon).", "Together these used 1.7 vCPU-hours."]}}